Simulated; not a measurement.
{"formula": "Fe2O3", "space_group": "R-3c", "property": "the elastic constants, and the bulk, shear and Young's moduli", "method": {"name": "small strains, starting from the crystal as relaxed in AM05", "program": "VASP 6.6.1", "run_in": "AM05", "as_run": ["VASP strained the relaxed crystal, in AM05."], "in_general": "The cell is strained slightly along each independent direction, its atoms are relaxed, and the elastic constants are read from the stresses, in the ground state's own method and magnetic order. The moduli are Hill's means for a dense polycrystal at 0 K. They say how a perfect crystal gives at first, and nothing of when it yields or breaks. Our DFT code, VASP or ABINIT gives the forces and stresses, and our own scripts fit the constants to them. Outside our DFT code they also relax the atoms, and they correct VASP's stress for its cutoff."}, "notes": ["VASP strained the relaxed crystal, in AM05."], "structure": {"cell": {"a": 4.921, "c": 13.668}, "sites": [["Fe", "12c", 0, 0, 0.1453], ["O", "18e", 0.3097, 0, 0.25]], "relaxed_in": "AM05", "starting_structure": "a measured one from the Crystallography Open Database"}, "values": {"bulk_modulus_in_GPa": 169, "shear_modulus_in_GPa": 75, "Young's_modulus_in_GPa": 196}, "notes_on_the_results": {"notes": ["Elastic constants in GPa (atoms relaxed under strains of about 1%, x along a and y in the plane of a and b): C₁₁ = 278, C₁₂ = 123, C₁₃ = 111, C₃₃ = 272, C₄₄ = 69.8, C₁₄ = 9.7.", "A polycrystal, by Hill's mean: bulk modulus 169 GPa, shear modulus 74.8 GPa, Young's modulus 196 GPa, Poisson's ratio 0.31."]}, "run_times": {"this_calculation": ["The learned potential PET-OMat, finite-difference Hessian to precondition DFT's relaxation, 5 runs (10 atoms): 11 to 12 s each on 4 vCPUs (AMD EPYC), summing to 58 s.", "VASP, AM05 relaxation in a fixed cell for the elastic constants, 5 runs (10 atoms, 12×12×12 k-mesh, spin-polarised): from 11 min (2 steps) to 1.8 h (4 steps) on 16 vCPUs (AMD EPYC), summing to 5.9 h.", "Together these used 95 vCPU-hours."]}}